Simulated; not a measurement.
{"formula": "Li2PtF6", "space_group": "P4_2/mnm", "property": "band gap under pressure", "method": {"name": "r²SCAN, from cells of slightly less and more volume with the shape and atoms relaxed, at 0 K", "program": "dft", "known_error": "In our tests of r²SCAN on nine mostly stiff crystals without moments, the gap's dE/d ln V was on average 1.0 eV from the measured one and its dE/dP 7 meV per GPa, though a soft crystal's error per GPa can be many times that."}, "notes": ["The slopes leave out spin–orbit coupling, which can change them.", "The remaining notes are on the crystal's structure and ground state.", "In our tests on compounds of Rh, Ir, Pd, Pt or Au with oxygen or a halogen, the gap in r²SCAN was typically 30 to 50% narrower than HSE06's, which may itself be too wide.", "With spin–orbit coupling a gap in r²SCAN is usually too narrow, so it needn't be nearer the real one than the gap without."], "caution": "Some of these results are doubtful; see the notes after them.", "structure": {"cell": {"a": 4.625, "c": 9.115}, "sites": [["Li", "4e", 0, 0, 0.3366], ["Pt", "2a", 0, 0, 0], ["F", "4f", 0.2973, 0.2973, 0], ["F", "8j", 0.3063, 0.3063, 0.3379]], "relaxed_in": "r²SCAN", "starting_structure": "a measured one from the Crystallography Open Database"}, "values": {"gap_slope_with_pressure_meV_per_GPa": 15.1, "gap_slope_with_log_volume_eV": -0.86, "least_direct_gap_slope_with_log_volume_eV": -1.16, "hydrostatic_bulk_modulus_GPa": 57.2}, "ground_state": {"method": "r²SCAN", "program": "dft", "energy_above_hull_meV_per_atom": 0, "band_gap_eV": 3.09, "band_gap_with_spin_orbit_eV": 2.93, "magnetic_order": "none"}, "notes_on_the_results": {"notes": ["With 2% less and more volume (steps of 0.02 in ln V), and the shape and atoms relaxed, the pressure changes by +1.20 and −1.08 GPa, which is a bulk modulus of 57.2 GPa. Each 1% of volume changes a by 0.35% and c by 0.30%.", "The r²SCAN gap changes by +18 meV when squeezed and by −17 meV when stretched, so dE/d ln V is −0.86 eV and dE/dP is 15.1 meV per GPa.", "The least direct gap changes by +24 meV when squeezed and by −23 meV when stretched, so its dE/d ln V is −1.16 eV and its dE/dP is 20.3 meV per GPa.", "A slope of under 1 eV in the volume is within the method's error, so even its sign is unsure."]}, "run_times": {"this_property": ["r²SCAN relaxation in a fixed cell, 5 runs (18 atoms, 192 k-points): from 6 s (1 step) to 16 s (5 steps) on 16 vCPUs (AMD EPYC), summing to 48 s.", "r²SCAN single point with band energies, 3 runs (18 atoms, 75 k-points, bands at 31 k-points): 9 to 12 s each on 4 vCPUs (AMD EPYC), summing to 33 s.", "Together these used 15 vCPU-minutes."]}}